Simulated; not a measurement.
{"formula": "Y6Ge3Se2S", "space_group": "C2/m", "property": "plasma frequency and Fermi velocity", "method": {"name": "r²SCAN", "program": "The DFT code and BoltzTraP2 26.3.1", "known_error": "In our tests on 28 metals, its plasma frequencies missed the measured ones by 13% in the median and were mostly too high, most of all in the magnets Fe and FeSn, at 1.7 and 2.6 times the measured."}, "notes": ["BoltzTraP2 interpolated the bands from 1453 irreducible k-points. The sums over the Fermi surface are at 300 K, without spin–orbit coupling. The plasma frequency is Drude's, unscreened. All electrons are taken to have one mean free path λ, which isn't calculated. Correlations that make electrons heavier are left out."], "values": {"plasma_frequency_eV": 2.03, "rms_fermi_velocity_1e5_m_per_s": 5.3, "resistivity_times_mean_free_path_1e-16_ohm_m2": 66.5, "lowest_plasma_frequency_eV": 1.82, "highest_plasma_frequency_eV": 2.18, "resistivity_times_mean_free_path_along_best_axis_1e-16_ohm_m2": 58.4, "resistivity_times_mean_free_path_along_worst_axis_1e-16_ohm_m2": 79.3}, "structure": {"cell": {"a": 17.959, "b": 4.105, "c": 8.247, "beta": 103.57}, "sites": [["Y", "4i", 0.1632, 0, 0.0914], ["Y", "4i", 0.1673, 0, 0.5745], ["Y", "4i", 0.4965, 0, 0.7519], ["Ge", "2a", 0, 0, 0], ["Ge", "4i", 0.3328, 0, 0.6656], ["Se", "4i", 0.3338, 0, 0.1671], ["S", "2c", 0, 0, 0.5]], "relaxed_in": "r²SCAN", "starting_structure": "a calculated one from the Alexandria database"}, "ground_state": {"method": "r²SCAN", "program": "dft", "energy_above_hull_meV_per_atom": 27, "magnetic_order": "none"}, "notes_on_the_results": {"notes": ["The plasma frequency is 2.18 eV at 14° from [101], 2.07 along b and 1.82 at 27° from [10−1], with a root mean square of 2.03. On their own k-mesh, these sums have 0.14 states per eV and atom at the Fermi level.", "The resistivity times λ is 58.4 × 10⁻¹⁶ Ω m² at 13° from [101], 64.9 along b and 79.3 at 26° from c, with a harmonic mean of 66.5."]}, "run_times": {"this_property": ["r²SCAN single point with band energies, 7 runs (12 atoms, 160 k-points): from 14 s (bands at 85 k-points) to 57 s (bands at 1,453 k-points) on 16 vCPUs (AMD EPYC), summing to 3.1 min.", "BoltzTraP2, band interpolation and Boltzmann transport, 4 runs (12 atoms, 7 bands): from 4 s (85 irreducible k-points) to 14 s (1,453 irreducible k-points) on 4 vCPUs (AMD EPYC), summing to 28 s.", "Together these used 52 vCPU-minutes."]}}